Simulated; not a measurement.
{"formula": "CaGa2Te4", "space_group": "I422", "property": "spin–orbit splittings at the band edges", "method": {"name": "r²SCAN with spin–orbit coupling", "program": "dft", "known_error": "In our tests on 11 semiconductors with no atom heavier than tellurium, r²SCAN's split-off energies were typically 5% under the measured ones (in Carrier and Wei, arXiv:cond-mat/0403409), while its gaps are usually too narrow, and its spin splittings have had only one test against measurement (Sakano et al., arXiv:1205.3005)."}, "notes": ["The bands, and so the gap, were made self-consistent with spin–orbit coupling, with no atom moved.", "Coordinates of k are in the reciprocal axes of the conventional cell.", "The remaining notes are on the crystal's structure and ground state.", "With spin–orbit coupling a gap in r²SCAN+rVV10 is usually too narrow, so it needn't be nearer the real one than the gap without."], "caution": "Some of these results are doubtful; see the notes after them.", "structure": {"cell": {"a": 8.061, "c": 6.657}, "sites": [["Ca", "2a", 0, 0, 0], ["Ga", "4c", 0, 0.5, 0], ["Te", "8j", 0.179, 0.679, 0.25]], "relaxed_in": "r²SCAN+rVV10", "starting_structure": "a calculated one from the Alexandria database"}, "values": {"r²SCAN_gap_without_the_coupling_eV": 0.43, "r²SCAN_gap_with_the_coupling_eV": 0.27, "valence_top_at": "Γ", "conduction_bottom_at": "zone-boundary point k = (1, 0, 0)", "valence_spin_splitting_meV": 0, "valence_spin_splitting_coefficient_α_eV_Å": 0.11, "conduction_spin_splitting_meV": 0, "conduction_spin_splitting_coefficient_α_eV_Å": 0.09}, "ground_state": {"method": "r²SCAN+rVV10", "program": "dft", "energy_above_hull_meV_per_atom": 40, "magnetic_order": "none"}, "notes_on_the_results": {"notes": ["r²SCAN's gap with the coupling, 0.27 eV, is well under HSE06's with spin–orbit coupling, 0.58, which can make the spin splittings many times too large.", "Without the coupling, the valence edge at Γ has three levels within 408 meV. With it, the second pair of levels there lies 318 meV lower than the first, and the third 806 meV lower. The closest fit to one threefold level has a split-off energy of 574 meV. That doesn't count as a value, since levels so far apart may be unrelated, and fit by chance.", "Without the coupling, the conduction edge isn't a threefold level that lies clear of the other bands, so it gets no split-off energy.", "Spins at the valence edge: the band's two branches lie within 1 meV of each other. Near Γ they part by 2αk, with a linear coefficient α of 0.11 eV Å along [0 0 1] and under 0.05 across it. The spins point towards the point or away from it, in a radial pattern. Their component along any one axis makes up at most 77% of their squared length, with each direction of k weighted by its splitting squared. Rashba's pattern makes up 0% of the spins' squared length, with the same weights.", "Spins at the conduction edge: the band's two branches lie within 1 meV of each other. Near the zone-boundary point k = (1, 0, 0) they part by 2αk, with a linear coefficient α of 0.09 eV Å along [0 0 1] and next to nothing across it. The spins keep mostly to one axis, along [0 0 1]. Their component along it makes up 99% of their squared length, with each direction of k weighted by its splitting squared. Rashba's pattern makes up 0% of the spins' squared length, with the same weights.", "The remaining notes are on the crystal's structure and ground state.", "Another structure of this formula, one built by analogy with a form of SrGa₂Te₄, in space group Cccm, lies 18 meV per atom below the crystal.", "In r²SCAN+rVV10, a gap as narrow as this crystal's is often half the real one, or less."]}, "run_times": {"this_property": ["r²SCAN single point, 2 runs (7 atoms): 6 s (45 k-points) and 10 s (192 k-points) on 4 vCPUs (AMD EPYC).", "r²SCAN single point with band energies, 2 runs (7 atoms, 5×5×5 k-mesh): 16 s (bands at 14 k-points) and 22 s (bands at 59 k-points) on 4 vCPUs.", "r²SCAN+SOC single point with band energies (7 atoms, 4×4×4 k-mesh, with a search for the band edges over many further k-points): 18 s on 16 vCPUs (AMD EPYC).", "Together these used 8.4 vCPU-minutes."]}}